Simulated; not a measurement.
{"formula": "MgNiCu2", "space_group": "I4/mmm", "property": "optical response and colour of a metal", "method": {"name": "r²SCAN", "program": "dft", "known_error": "In our tests on 21 metals, its reflectance near 633 nm missed the measured one by 4 percentage points in the median, but by 19 to 28 in copper, TiN and AuAl₂, and in an earlier test by 38 in VN."}, "notes": ["The spectrum is that of independent particles, without local fields or spin–orbit coupling. The free electrons' damping isn't calculated, but taken as 0.1 eV. The transitions between bands are smeared by 0.1 eV, and their lifetimes, which would smooth peaks and dips, are left out.", "A reflectance is a flat surface's at normal incidence, and the colour is that of its mirror reflection in daylight. They and ε are means over polarisations. The film is free-standing and has that mean ε, and the sunlight is AM1.5G. The sphere is far smaller than the wavelength, and a value for a range is a mean over photon energy.", "r²SCAN puts the filled d bands of Cu too high, so any transitions from them begin too low, in a true metal by some tenths of an eV.", "The lowest plasmon is taken as the first energy at which ε₁ rises through zero with an ε₂ under 2, or under 5 if that zero is sharp. The strongest peak of energy loss can lie far higher. Over 8 eV ε₁ often grazes zero, so the plasmon can be many eV wide, and another zero could have counted. Its energy hasn't been tested against measurement."], "structure": {"cell": {"a": 3.682, "c": 7.361}, "sites": [["Mg", "2a", 0, 0, 0], ["Ni", "2b", 0, 0, 0.5], ["Cu", "4d", 0, 0.5, 0.25]], "relaxed_in": "r²SCAN", "starting_structure": "a calculated one from the Alexandria database"}, "values": {"unscreened_plasma_energy_of_free_electrons_eV": 6.42, "least_unscreened_plasma_energy_over_polarisations_eV": 6.2, "polarisation_of_plasmon_and_onset": "none, as they are those of the mean ε", "lowest_plasmon_eV": 10.79, "interband_onset_eV": null, "reflectance_percent": {"450 nm": 59, "550 nm": 63, "633 nm": 60, "650 nm": 60}, "permittivity_at_633_nm": {"ε1": -6.5, "ε2": 17}, "interband_ε2": {"0.5 eV": 45, "0.75 eV": 37, "1 eV": 29, "1.25 eV": 21, "1.5 eV": 17, "2 eV": 17, "3 eV": 8.5, "5 eV": 6.3}, "plasmonic_quality_−ε1/ε2_at_633_nm": 0.39, "colour_CIELAB": {"L*": 83, "a*": -3, "b*": 3, "C*": 4}, "sunlight_absorbed_by_an_opaque_piece_percent": 31, "daylight_through_a_10_nm_film_percent": 26, "width_of_hyperbolic_range_eV": 0.0, "absorption_of_a_small_sphere_in_water_um2_per_um3": {"400 to 700 nm": 21, "700 to 1350 nm": 5.0}, "mean_interband_ε2_from_800_to_2500_nm": 29}, "ground_state": {"method": "r²SCAN", "program": "dft", "energy_above_hull_meV_per_atom": 99, "magnetic_order": "none"}, "notes_on_the_results": {"notes": ["The free electrons' plasma energy is 6.42 eV (6.2 across c and 6.8 along c). With the transitions between bands, the lowest plasmon lies at 10.79 eV, where the mean ε₁ rises through zero and ε₂, with the free electrons' part, is 1.5.", "Up to 8 eV, the mean ε₂ of the transitions between bands has a local peak of 8.4 at 4.4 eV. It is already over 1 at 0.3 eV, the lowest energy that is looked at, so no onset is given. A clear window, in which it stays under 1 just above the plasmon, is looked for only where the plasmon lies under 5 eV.", "At 633 nm, by axis, ε is −9.5 + 16i across c and −0.46 + 18i along c. Depending on the polarisation, it reflects 64% across c and 52% along c, a contrast of 12 points.", "The absorption of a small sphere of it in water has no strong, clear peak between 0.5 and 5 eV, but rises to 86 μm² per μm³ by 5 eV. The sphere's plasmon needs ε₁ near −3.5 and a small ε₂.", "From 4.04 eV to 4.34 eV, ε₁ is negative for one polarisation and positive for another. But to count as hyperbolic it has to be larger in size than ε₂ in both, and no such range is 0.05 eV wide. Within that stretch it comes nearest at 4.15 eV, where ε is −1.8 + 7.2i across c and 1.5 + 6.2i along c.", "The remaining notes are on the crystal's structure and ground state.", "Another structure of this formula, one built by analogy in space group P4/mmm, lies 46 meV per atom below the crystal."]}, "run_times": {"this_property": ["r²SCAN single point with independent-particle optics (4 atoms, 1,152 k-points, 288-point k-mesh for the optics, 57 bands, k·p interpolation between the k-points): 46 s on 4 vCPUs (Intel Xeon)."]}}